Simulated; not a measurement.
{"material": "amorphous Ge₄₂As₁₇Sb₁₀Te₃₁", "family": "selector and phase-change alloys", "design": {"base": "Ge", "second": "As", "second_percent": 17, "third": "Sb", "third_percent": 10, "fourth": "Te", "fourth_percent": 31}, "nominal_atomic_percent": {"As": 17.0, "Ge": 42.0, "Sb": 10.0, "Te": 31.0}, "method": "One cell of this glass, which learned potentials quenched from the melt and DFT then relaxed. One cell's values scatter about the glass's. The melts were cooled under a load, which was chosen to bring six trial glasses near their measured densities. So fast a quench leaves more disorder than a real glass has, and the composition may really crystallise or unmix. VASP then calculated the cells in r²SCAN+rVV10 at one k-point, without spin. A learned potential proposes how the ions follow a strain or a field, and directions in which it slides are pinned. That can leave one cell's modulus a fifth too high. The moduli are Voigt's averages, an upper bound. Neighbours are counted within 0.4 Å of the sum of their covalent radii but not across four-membered rings, and their means are over the atoms. The mean bond length averages each kind of bond's median. The formation energy is from the elements' crystals and molecules, with no correction. The electrons' responses are plain r²SCAN's. The spectrum is of independent electrons on a finer mesh, with the empty bands raised by HSE06's shift. Tauc's line is fitted where α is 100,000 to 400,000 per cm. The index is at 1550 nm, from that spectrum alone. The index leaves out the defects' absorption, below the Tauc gap or under 0.25 eV in r²SCAN. A nearly gapless cell's index can be a fifth from the others'.", "check_against_measurements": {"summary": "Against measurements on chalcogenide films and glasses, this method's mean error, and its root-mean-square error in a change, were: density 3% low and 4% (32 cases, and 1 with no value); Young's modulus 14% low and 20% (32 cases); index 7% high and 11% (18 cases); dielectric constant κ 4% high and 24% (8 cases, and 2 with no value); Tauc gap 22% low and 29% (27 cases). Over amorphous materials of all sorts, they were 1% high and 2% for 50 bond lengths, and 1% high and 13% for 53 coordination numbers. Between like materials the Tauc gap did no better than predicting no change. There were too few cases to judge dielectric constant κ. No formation energy or thermal conductivity was compared.", "properties": {"density": {"bar": "met", "least_change_taken_as_resolved": "10%"}, "Young's modulus": {"bar": "missed, with an error in a change of 20%, against a bar of 13% and 44% for predicting no change", "least_change_taken_as_resolved": "22%"}, "refractive index": {"bar": "missed, with an error in a change of 11%, against a bar of 3.5% and 22% for predicting no change", "least_change_taken_as_resolved": "13%"}, "mean bond length": {"bar": "missed, with an error in a change of 2.7% among films, against a bar of 2% and 22% for predicting no change", "least_change_taken_as_resolved": "4%"}, "mean coordination number": {"bar": "missed, with an error in a change of 13% (15% among films), against a bar of 10% and 69% for predicting no change", "least_change_taken_as_resolved": "17%"}}, "failed": {"Tauc gap, between like materials": "an error in a change of 29%, against a bar of 9% and 24% for predicting no change"}}, "atoms_in_the_cell": {"As": 18, "Ge": 43, "Sb": 10, "Te": 32}, "density_g_per_cm3": 5.495, "youngs_modulus_gpa": 36.874, "mean_coordination": 3.165, "mean_bond_length_angstrom": 2.636, "formation_energy_ev_per_atom": 0.086, "static_dielectric_constant": 29.689, "refractive_index": 4.978, "tauc_gap_ev": 0.301, "bulk_modulus_gpa": 27.142, "shear_modulus_gpa": 14.477, "electronic_dielectric_constant": 20.231, "hse06_gap_between_levels_at_gamma_ev": 0.67, "failures": [], "structure_from_the_learned_potential": {"cubic_cell_side_angstrom": 14.352, "positions_angstrom": {"As": [[12.605, 9.246, 0.263], [12.397, 1.009, 1.477], [5.124, 0.188, 10.756], [5.014, 12.681, 3.149], [3.377, 3.323, 11.012], [14.248, 3.606, 8.52], [0.906, 9.771, 11.614], [1.987, 0.974, 1.832], [12.272, 7.623, 4.073], [8.108, 1.182, 7.877], [1.598, 7.912, 1.967], [11.449, 11.206, 6.515], [10.348, 4.407, 7.097], [3.337, 4.545, 6.694], [8.816, 2.028, 10.081], [5.503, 4.115, 10.096], [4.934, 13.736, 13.796], [0.025, 13.79, 1.701]], "Ge": [[10.227, 0.108, 0.099], [2.401, 5.511, 10.516], [1.971, 11.394, 0.978], [10.473, 11.015, 13.588], [3.438, 13.365, 1.408], [1.827, 3.1, 5.268], [1.523, 5.421, 8.233], [8.841, 3.233, 2.212], [6.936, 12.895, 10.245], [0.105, 10.715, 13.772], [6.546, 6.258, 8.155], [1.37, 1.53, 8.889], [12.64, 5.218, 1.083], [4.236, 9.612, 9.176], [13.072, 10.893, 10.775], [11.829, 0.833, 8.737], [1.921, 10.105, 3.05], [4.235, 11.722, 12.542], [6.592, 2.205, 11.129], [10.276, 1.932, 7.045], [2.508, 7.855, 13.162], [12.546, 10.074, 4.614], [10.295, 9.189, 7.281], [12.547, 2.021, 3.795], [0.406, 11.054, 4.716], [5.05, 4.445, 2.629], [4.284, 14.26, 4.844], [6.787, 2.909, 6.738], [6.944, 3.276, 13.372], [1.913, 6.605, 3.973], [7.376, 10.518, 1.742], [0.238, 7.509, 7.41], [2.04, 0.765, 4.32], [14.157, 6.522, 5.231], [3.86, 0.819, 8.695], [9.646, 4.303, 9.445], [8.555, 9.654, 9.065], [6.928, 5.858, 13.458], [9.897, 7.613, 1.509], [13.286, 11.371, 8.233], [13.505, 7.584, 1.916], [4.746, 3.019, 8.031], [6.964, 12.627, 0.375]], "Sb": [[8.896, 11.352, 3.855], [14.092, 13.723, 4.411], [13.675, 3.873, 5.886], [4.195, 10.34, 4.444], [12.188, 1.686, 11.284], [2.897, 3.654, 13.66], [10.753, 9.627, 11.245], [8.414, 12.228, 8.067], [12.658, 7.792, 12.37], [8.009, 5.15, 5.996]], "Te": [[8.476, 6.528, 10.03], [13.504, 2.881, 0.014], [2.171, 12.052, 11.014], [4.004, 9.936, 0.027], [3.844, 7.408, 5.457], [0.642, 1.331, 11.393], [11.176, 4.356, 3.132], [6.048, 10.507, 11.049], [9.032, 8.64, 5.01], [5.852, 8.704, 2.895], [4.368, 5.946, 0.18], [8.337, 14.145, 2.012], [10.682, 12.96, 9.588], [7.82, 5.745, 1.716], [4.218, 7.412, 10.978], [0.728, 5.434, 12.525], [8.414, 9.094, 14.156], [6.001, 1.889, 4.474], [13.002, 12.685, 12.813], [1.172, 10.136, 7.118], [10.398, 0.802, 4.748], [9.503, 2.712, 13.941], [11.451, 11.441, 2.66], [14.039, 14.033, 7.721], [2.193, 4.226, 2.89], [6.343, 8.933, 7.519], [12.164, 7.579, 8.441], [11.919, 4.446, 10.7], [4.331, 13.09, 7.166], [8.526, 12.933, 12.505], [5.337, 2.312, 0.895], [10.772, 6.091, 13.734]]}}, "structure_relaxed_by_dft": {"cubic_cell_side_angstrom": 14.347, "positions_angstrom": {"As": [[12.693, 9.386, 0.269], [12.307, 0.804, 1.478], [5.116, 0.234, 10.706], [4.997, 12.686, 3.11], [3.322, 3.314, 11.076], [14.024, 3.452, 8.447], [0.973, 9.806, 11.479], [1.812, 0.879, 1.873], [12.345, 7.649, 4.198], [7.994, 1.226, 7.838], [1.556, 7.884, 2.018], [11.597, 11.172, 6.669], [10.29, 4.428, 7.005], [3.09, 4.53, 6.85], [8.805, 2.023, 10.037], [5.433, 4.17, 10.13], [4.855, 13.722, 13.78], [14.265, 13.602, 1.716]], "Ge": [[10.296, 0.037, 14.271], [2.225, 5.467, 10.622], [1.996, 11.351, 0.952], [10.609, 11.032, 13.704], [3.379, 13.346, 1.402], [1.686, 3.012, 5.408], [1.235, 5.404, 8.368], [8.939, 3.212, 2.206], [6.891, 12.858, 10.216], [0.187, 10.769, 13.655], [6.506, 6.272, 8.15], [1.341, 1.463, 8.749], [12.932, 5.2, 0.865], [4.141, 9.514, 9.211], [13.146, 10.907, 10.672], [11.729, 0.911, 8.676], [1.958, 10.072, 3.028], [4.208, 11.731, 12.458], [6.579, 2.25, 11.1], [10.16, 1.957, 6.937], [2.578, 7.741, 13.311], [12.617, 10.029, 4.74], [10.34, 9.187, 7.378], [12.604, 2.08, 3.697], [0.473, 11.079, 4.694], [5.156, 4.184, 2.868], [4.245, 14.258, 4.784], [6.676, 3.013, 6.734], [6.958, 3.265, 13.394], [1.897, 6.601, 4.065], [7.394, 10.538, 1.748], [0.266, 7.721, 7.739], [1.902, 0.681, 4.385], [14.198, 6.626, 5.498], [3.866, 0.78, 8.644], [9.628, 4.307, 9.386], [8.544, 9.699, 9.101], [6.862, 5.854, 13.463], [9.983, 7.474, 1.552], [13.529, 11.439, 8.214], [13.436, 7.617, 1.942], [4.643, 3.06, 8.082], [6.927, 12.61, 0.259]], "Sb": [[8.856, 11.46, 3.906], [13.946, 13.582, 4.379], [13.534, 3.95, 5.82], [4.21, 10.282, 4.441], [12.189, 1.662, 11.294], [2.797, 3.578, 13.731], [10.778, 9.719, 11.261], [8.405, 12.236, 8.041], [12.654, 7.863, 12.395], [7.961, 5.215, 5.955]], "Te": [[8.394, 6.476, 10.076], [13.397, 2.496, 14.229], [2.169, 12.103, 10.889], [4.069, 9.939, 14.32], [3.938, 7.378, 5.434], [0.654, 1.421, 11.295], [11.294, 4.399, 2.943], [6.024, 10.447, 11.021], [9.039, 8.764, 5.067], [5.856, 8.678, 2.826], [4.311, 5.895, 0.221], [8.413, 14.085, 1.873], [10.656, 13.011, 9.571], [7.818, 5.721, 1.74], [4.141, 7.316, 10.988], [0.652, 5.431, 12.777], [8.598, 9.107, 14.217], [6.086, 1.865, 4.443], [13.159, 12.775, 12.599], [1.534, 10.869, 7.053], [10.399, 0.836, 4.645], [9.53, 2.734, 13.89], [11.469, 11.41, 2.782], [13.909, 14.064, 7.631], [2.274, 4.177, 3.045], [6.312, 8.959, 7.53], [11.948, 7.308, 8.375], [12.019, 4.432, 10.546], [4.78, 13.191, 7.091], [8.491, 12.947, 12.41], [5.312, 2.252, 0.872], [10.834, 6.081, 13.631]]}}, "run_times": ["melt and quench on a learned NEP in LAMMPS, and an anneal on PET-MAD-S 1.6, 6 runs (97 to 103 atoms): 799 to 1,281 s each on 4 vCPUs (AMD EPYC, Intel Xeon).", "r²SCAN+rVV10 relaxation in VASP, 6 runs (97 to 103 atoms): 566 to 1,681 s each on 16 vCPUs (AMD EPYC, Intel Xeon).", "r²SCAN response to a field in VASP, 3 runs (97 to 103 atoms): 1,900 to 2,237 s each on 16 vCPUs (AMD EPYC, Intel Xeon).", "r²SCAN+rVV10 force constants in VASP, 3 runs (97 to 103 atoms): 458 to 732 s each on 16 vCPUs (AMD EPYC, Intel Xeon).", "r²SCAN+rVV10 elastic constants in VASP, 6 runs (97 to 103 atoms): 709 to 1,023 s each on 16 vCPUs (AMD EPYC, Intel Xeon).", "HSE06 levels in VASP, 4 runs (97 to 103 atoms): 135 to 207 s each on 16 vCPUs (AMD EPYC, Intel Xeon).", "r²SCAN optical spectrum in VASP, 4 runs (97 to 103 atoms): 346 to 776 s each on 16 vCPUs (AMD EPYC, Intel Xeon).", "r²SCAN response to a field in VASP, with no result: 63 s on 16 vCPUs (AMD EPYC)."]}